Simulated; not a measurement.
{"formula": "ScNbGa", "space_group": "P4/nmm", "property": "optical response and colour of a metal", "method": {"name": "r²SCAN", "program": "dft", "known_error": "In our tests on 21 metals, its reflectance near 633 nm missed the measured one by 4 percentage points in the median, but by 19 to 28 in copper, TiN and AuAl₂, and in an earlier test by 38 in VN."}, "notes": ["The spectrum is that of independent particles, without local fields or spin–orbit coupling. The free electrons' damping isn't calculated, but taken as 0.1 eV. The transitions between bands are smeared by 0.1 eV, and their lifetimes, which would smooth peaks and dips, are left out.", "A reflectance is a flat surface's at normal incidence, and the colour is that of its mirror reflection in daylight. They and ε are means over polarisations. The film is free-standing and has that mean ε, and the sunlight is AM1.5G. The sphere is far smaller than the wavelength, and a value for a range is a mean over photon energy.", "The lowest plasmon is taken as the first energy at which ε₁ rises through zero with an ε₂ under 2, or under 5 if that zero is sharp. The strongest peak of energy loss can lie far higher. Over 8 eV ε₁ often grazes zero, so the plasmon can be many eV wide, and another zero could have counted. Its energy hasn't been tested against measurement."], "structure": {"origin_choice": 2, "cell": {"a": 3.92, "c": 7.566}, "sites": [["Sc", "2c", 0.25, 0.25, 0.3437], ["Nb", "2a", 0.75, 0.25, 0], ["Ga", "2c", 0.25, 0.25, 0.7326]], "relaxed_in": "r²SCAN", "starting_structure": "a calculated one from the Open Quantum Materials Database"}, "values": {"unscreened_plasma_energy_of_free_electrons_eV": 3.85, "least_unscreened_plasma_energy_over_polarisations_eV": 1.25, "polarisation_of_plasmon_and_onset": "across c", "lowest_plasmon_eV": 16.45, "interband_onset_eV": null, "reflectance_percent": {"450 nm": 51, "550 nm": 56, "633 nm": 57, "650 nm": 59}, "permittivity_at_633_nm": {"ε1": -3.3, "ε2": 20}, "interband_ε2": {"0.5 eV": 36, "0.75 eV": 29, "1 eV": 27, "1.25 eV": 39, "1.5 eV": 31, "2 eV": 19, "3 eV": 14, "5 eV": 7.4}, "plasmonic_quality_−ε1/ε2_at_633_nm": 0.16, "colour_CIELAB": {"L*": 79, "a*": -2, "b*": 4, "C*": 5}, "sunlight_absorbed_by_an_opaque_piece_percent": 42, "daylight_through_a_10_nm_film_percent": 22, "width_of_hyperbolic_range_eV": 0.13, "absorption_of_a_small_sphere_in_water_um2_per_um3": {"400 to 700 nm": 16, "700 to 1350 nm": 4.2}, "mean_interband_ε2_from_800_to_2500_nm": 32}, "ground_state": {"method": "r²SCAN", "program": "dft", "energy_above_hull_meV_per_atom": 0, "magnetic_order": "none"}, "notes_on_the_results": {"notes": ["The free electrons' plasma energy is 3.85 eV (4.6 across c and 1.2 along c). The plasmon is given for light polarised across c, where the crystal conducts best. That polarisation's ε₁ first rises through zero at 0.95 eV, but with an ε₂ of 25 that is too damped to count as a plasmon. The lowest zero that is sharp, or has little loss, is the plasmon at 16.45 eV. By axis, the lowest plasmons are: none under 8 eV (a zero at 0.95 eV is too damped) across c and 5.89 eV (a zero at 0.12 eV is too damped) along c.", "Up to 8 eV, the mean ε₂ of the transitions between bands has local peaks of 38 at 0.6 eV, 39 at 1.2 eV and 8.1 at 6.9 eV. For light polarised across c, the ε₂ of the transitions between bands is already over 1 at 0.3 eV, the lowest energy that is looked at, so no onset is given. A clear window, in which it stays under 1 just above the plasmon, is looked for only where the plasmon lies under 5 eV.", "At 633 nm, by axis, ε is −0.24 + 19i across c and −9.5 + 22i along c. Depending on the polarisation, it reflects 53% across c and 65% along c, a contrast of 11 points by the unrounded values.", "The absorption of a small sphere of it in water has no strong, clear peak between 0.5 and 5 eV, but rises to 60 μm² per μm³ by 5 eV. The sphere's plasmon needs ε₁ near −3.5 and a small ε₂.", "From 0.3 eV, the lowest energy that is looked at, to 0.43 eV the crystal is hyperbolic: ε₁ is negative for one polarisation and positive for another, and in both larger in size than ε₂. The loss matters least at 0.33 eV, where ε is −124 + 79i across c and 42 + 27i along c. Its upper end is set by the negative ε₁, and just beyond it ε is −56 + 58i across c."]}, "run_times": {"this_property": ["r²SCAN single point with independent-particle optics (6 atoms, 512 k-points, 55 empty bands, k·p interpolation between the k-points): 5.8 min on 4 vCPUs (AMD EPYC)."]}}